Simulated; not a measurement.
{"formula": "YOF", "space_group": "R-3m", "property": "point defect", "of": {"defect": "Mn on Y's site"}, "method": {"name": "DD-RSH-CAM supercell at one k-point, with the atoms held where r²SCAN left them after a search in PBEsol, and corrected for its size", "program": "VASP 6.6.1, with our DFT code for the band gap and the permittivities, and pydefect 0.10.1 for the correction", "known_error": "Only four levels of V to Ni in semiconductors were checked, which were 0.5 eV from measured ones on average and up to 1.2."}, "notes": ["Charges from +4 to −2 were calculated, in a supercell of 66 atoms whose images lie 10.0 Å apart. There, at one k-point, VASP relaxed 39 defect structures with PBEsol, and then, with r²SCAN, the best at each charge that the defect held. A relaxation stops, often at its first step in the second functional, once it is predicted to gain under 4 meV more in the first or 8 meV in the second, and that gain is counted. One that runs out of steps may have up to 50 meV left. The size correction (after Kumagai and Oba) uses a static permittivity of 11.7 to 12.5 by axis.", "Where Mn has a partly filled d or f shell, its levels are less sure, since its structures and spins are r²SCAN's, and a hybrid too can misplace such a shell.", "The remaining notes are on the crystal's structure and ground state.", "The gap in r²SCAN is typically 20 to 30% too narrow, by our tests."], "caution": "Some of these results are doubtful; see the notes after them.", "structure": {"cell": {"a": 3.797, "c": 18.904}, "sites": [["Y", "6c", 0, 0, 0.2415], ["O", "6c", 0, 0, 0.1213], ["F", "6c", 0, 0, 0.3695]], "relaxed_in": "r²SCAN", "starting_structure": "a measured one from the Crystallography Open Database"}, "values": {"host_band_gap_eV": 8.54, "stable_charges": [2, 1, 0, -1, -2], "transition_levels": [{"charges": "+2/+1", "above_valence_band_eV": 1.46, "below_conduction_band_eV": 7.08}, {"charges": "+1/0", "above_valence_band_eV": 1.96, "below_conduction_band_eV": 6.58}, {"charges": "0/-1", "above_valence_band_eV": 2.98, "below_conduction_band_eV": 5.56}, {"charges": "-1/-2", "above_valence_band_eV": 7.98, "below_conduction_band_eV": 0.55}]}, "ground_state": {"method": "r²SCAN", "program": "our DFT code", "energy_above_hull_meV_per_atom": 0, "magnetic_order": "none"}, "notes_on_the_results": {"notes": ["VASP then ran DD-RSH-CAM on seven of the defect's structures and on the perfect cell, with the atoms held. Those are the states that were stable in r²SCAN or might become so, and the hybrid hasn't tested any other charge. The valence-band top is the perfect cell's highest level, moved by r²SCAN's step from its k-point to the true top, and the gap of 8.5 eV is DD-RSH-CAM's by our DFT code. DD-RSH-CAM's share of exact exchange falls from 100% at short range to 31% at long range, which is the inverse of the crystal's electronic permittivity, and is half way between at 0.3 Å.", "As the Fermi level rises through the gap, the defect's charge goes from +2 to +1, then 0, then −1, then −2. (+2/+1) lies 1.46 eV above the valence-band top and 7.08 eV below the conduction-band bottom. (+1/0) lies 1.96 eV above the valence-band top and 6.58 eV below the conduction-band bottom. (0/−1) lies 2.98 eV above the valence-band top and 5.56 eV below the conduction-band bottom. (−1/−2) lies 7.98 eV above the valence-band top and 0.55 eV below the conduction-band bottom.", "Counting from the valence-band top, the study from r²SCAN's energies, in HSE06's gap of 6.6 eV, has (+3/+2) at 0.13 eV; (+2/+1) at 1.79 eV; (+1/0) at 2.15 eV; (0/−1) at 2.82 eV; (−1/−2) at 6.32 eV. That puts (+3/+2) 6.51 eV, (+2/+1) 4.85 eV, (+1/0) 4.49 eV, (0/−1) 3.82 eV and (−1/−2) 0.33 eV below HSE06's conduction-band bottom.", "At a charge of +2, with two unpaired electrons and 76% of the atoms' spin on one Mn, it has 4 O at 1.69 to 1.77 Å, where Y had 4 O at 2.26 Å and 4 F at 2.43 Å, and lies 0.7 Å off the site. At a charge of +1, with three unpaired electrons and 86% of the atoms' spin on one Mn, it has 4 O at 1.79 to 1.84 Å, where Y had 4 O at 2.26 Å and 4 F at 2.43 Å, and lies 0.6 Å off the site. At a charge of 0, with four unpaired electrons and 94% of the atoms' spin on one Mn, it has 4 O at 1.81 to 2.03 Å, where Y had 4 O at 2.26 Å and 4 F at 2.43 Å, and lies 0.5 Å off the site. At a charge of −1, with five unpaired electrons and 97% of the atoms' spin on one Mn, it has 4 O at 2.15 Å, where Y had 4 O at 2.26 Å and 4 F at 2.43 Å. At a charge of −2, with four unpaired electrons and 92% of the atoms' spin on one Mn, it has 3 O at 1.99 to 2.12 Å and 1 F at 2.41 Å, where Y had 4 O at 2.26 Å and 4 F at 2.43 Å, and lies 0.8 Å off the site.", "At a charge of +3, DD-RSH-CAM leaves a force of 4.4 eV/Å, net of any in the perfect cell, on an atom of a localised state that misses being stable by 0.16 eV, so that state might gain up to some tenths of an eV by relaxing.", "Places off the site weren't searched at a charge of +4, and so small an ion may lie lower at one. Only the nearest neighbours are listed, so longer bonds may be left out.", "In the study in r²SCAN, the last electron at a charge of −2 is bound hardly more deeply, if at all, than one that traps itself in the perfect crystal, which gains perhaps 0.65 eV with its self-interaction avoided. So it may belong or pass to the host, and that charge may not be stable. In our tests on nine oxides of Zn, Cd or main-group metals, DD-RSH-CAM's gap was always wider than the measured one, by 0.7 eV on average. So this gap may be too wide, and levels may lie nearer one edge or both than is given."]}, "run_times": {"this_property": ["Our DFT code, r²SCAN DFPT permittivity and Born charges with their ground state (6 atoms, 108 k-points): 23 s on 4 vCPUs (Intel Xeon).", "Our DFT code, RPA@r²SCAN dielectric matrix at one q-point with its ground state (6 atoms, 4 k-points, 706 empty bands, 150 eV screening cutoff): 5 s on 4 vCPUs (AMD EPYC).", "Our DFT code, DD-RSH-CAM single point (6 atoms, 64 k-points): 10 s on 16 vCPUs (AMD EPYC).", "Our DFT code, DD-RSH-CAM's screened stand-in single point with band energies (6 atoms, 64 k-points, bands at 2 k-points): 19 s on 16 vCPUs (AMD EPYC).", "Our DFT code, r²SCAN single point (6 atoms, 108 k-points): 2 s on 4 vCPUs (Intel Xeon 6975P-C).", "Our DFT code, HSE06 single point with band energies (6 atoms, 64 k-points, bands at 2 k-points): 9 s on 16 vCPUs (AMD EPYC).", "Our DFT code, r²SCAN single point with band energies (6 atoms, 256 k-points, bands at 4 k-points): 3 s on 4 vCPUs (AMD EPYC).", "Our DFT code, r²SCAN DFPT Γ-point phonons, permittivity and Born charges with their ground state (6 atoms, 108 k-points): 44 s on 4 vCPUs (AMD EPYC).", "pydefect, finite-size charge corrections, 44 runs: 2 to 4 s each on 4 vCPUs, summing to 1.7 min.", "Its runs, timed or not, include those on the perfect crystal, and the semilocal search for the defect's structures."]}}